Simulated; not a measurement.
{"formula": "Sc4TiCo5", "space_group": "P4/mmm", "property": "relaxed structure and formation energy", "method": {"name": "r²SCAN", "program": "dft", "known_error": "On magnetic metals in our tests, it missed measured formation enthalpies by 0.08 eV per atom and volumes by 2% on average. Its competing phases and elements may have used any of our builds. Put on one zero, their energies agreed within 0.13 meV per atom in nine of ten, but about one magnetic run in fifty ended in another state."}, "notes": ["A learned potential took the relaxation's first steps, and DFT finished it. No distortion of lower symmetry was looked for, except any that an order of spins or orbitals brings, so the crystal may be unstable against one.", "The hull is built from a list of measured and predicted phases of these elements, in the same method. Most of those were relaxed by a learned potential and then loosely by DFT, which in a few left the potential's cell as it was.", "In our tests the cohesive energies of 22 transition metals missed by 0.4 eV per atom on average, and a compound carries its elements' errors in proportion.", "The states at the Fermi level are averaged over about 0.1 eV.", "A label such as Sc1 counts that element's sites, in the structure's order.", "The formation energy is relative to hcp Sc (ferromagnetic in r²SCAN, unlike the real metal; the moments lower that metal by about 40 meV per Sc atom), ω-Ti (lower in r²SCAN than its usual form) and ferromagnetic fcc Co (lower in r²SCAN than its usual form).", "Our list of phases has no other structure of this formula, so none was compared.", "r²SCAN puts the magnetic metals Cr, Fe and Co too low in energy beside many of their compounds, so one that has been made can seem unstable, most of all where that element is among its competing phases. In our tests, the formation energies of CoSb, Co₂P, Zr₂Co, HfCo₂, FeGe, FeSi and Cr₃Si lay about 0.1 to 0.2 eV per atom above measured ones, but those of Pt's alloys with Cr or Fe (CrPt₃, FePt, FePt₃ and Fe₃Pt) lay about as far below.", "r²SCAN can give a metal moments that are too large, or that the real one lacks, and can choose the wrong order."], "values": {"formation_energy_eV_per_atom": -0.322, "energy_above_hull_meV_per_atom": 6, "cohesive_energy_eV_per_atom": 4.76, "band_gap_eV": 0.0, "states_at_fermi_level_per_eV_per_atom": 0.35, "unenhanced_sommerfeld_coefficient_mJ_per_K2_per_mol_of_atoms": 0.83, "density_g_per_cm3": 5.78, "volume_Å3_per_atom": 15.0, "magnetic_order": "ferrimagnetic", "kind_of_order_is_decided_in_this_method": true, "net_moment_μB_per_formula_unit": 1.69, "dimensions_of_bonding": 3, "is_polar": false, "nearest_neighbours_Å": {"Ti–Co": 2.59, "Sc–Co": 2.68}, "neighbours": {"Sc1": "8 Co (4 at 2.68 and 4 at 2.77 Å), 1 Ti at 3.08 Å and 5 Sc (4 at 3.10 and 1 at 3.15 Å)", "Sc2": "8 Co (4 at 2.70 and 4 at 2.72 Å) and 6 Sc (4 at 3.10, 1 at 3.15 and 1 at 3.16 Å)", "Ti": "8 Co at 2.59 Å, 2 Sc at 3.08 Å and 4 Ti at 3.10 Å", "Co1": "8 Sc at 2.70 Å and 6 Co (4 at 3.10 and 2 at 3.19 Å)", "Co2": "4 Ti at 2.59 Å, 5 Co (1 at 2.77 and 4 at 3.10 Å) and 4 Sc at 2.77 Å", "Co3": "8 Sc (4 at 2.68 and 4 at 2.72 Å) and 6 Co (4 at 3.10, 1 at 3.19 and 1 at 3.24 Å)"}, "lowest_mixture_of_other_formulas": [{"formula": "ScCo", "space_group": "Pm-3m", "share_of_atoms": 0.6, "formation_energy_eV_per_atom": -0.295, "structure_is_from": "the Materials Project"}, {"formula": "ScTiCo2", "space_group": "P4/mmm", "share_of_atoms": 0.4, "formation_energy_eV_per_atom": -0.377, "structure_is_from": "OQMD"}], "energy_above_that_mixture_meV_per_atom": 6}, "structure": {"cell": {"a": 3.098, "c": 15.629}, "sites": [["Sc", "2g", 0, 0, 0.1973], ["Sc", "2g", 0, 0, 0.3989], ["Ti", "1a", 0, 0, 0], ["Co", "1d", 0.5, 0.5, 0.5], ["Co", "2h", 0.5, 0.5, 0.0885], ["Co", "2h", 0.5, 0.5, 0.2961]], "relaxed_in": "r²SCAN", "before_relaxation": {"source": "a calculated one from the Open Quantum Materials Database", "space_group": "P4/mmm", "cell": {"a": 3.071, "c": 15.551}, "sites": [["Sc", "2g", 0, 0, 0.1971], ["Sc", "2g", 0, 0, 0.3989], ["Ti", "1a", 0, 0, 0], ["Co", "1d", 0.5, 0.5, 0.5], ["Co", "2h", 0.5, 0.5, 0.0879], ["Co", "2h", 0.5, 0.5, 0.2962]]}}, "notes_on_the_results": {"notes": ["The relaxed crystal is itself among the listed phases, one from OQMD."]}, "run_times": {"relaxation_and_ground_state": ["The learned potential PET-OMat, first guess at the structure, which DFT may not use (10 atoms): 8 s on 4 vCPUs (Intel Xeon).", "r²SCAN single point (10 atoms, 64 k-points, spin-polarised): 21 s on 4 vCPUs (AMD EPYC).", "r²SCAN single point, 2 runs (20 atoms, spin-polarised, light settings): 3.1 min (200 k-points) and 5.0 min (196 k-points) on 16 vCPUs (AMD EPYC).", "r²SCAN relaxation, 4 runs (spin-polarised): from 15 s (10 atoms, 288 k-points, 5 steps) to 31 s (20 atoms, 144 k-points, 5 steps) on 16 vCPUs (AMD EPYC), summing to 90 s.", "r²SCAN single point, 23 runs (10 atoms): from 13 s (324 k-points, light settings) to 39 s (576 k-points, spin-polarised) on 4 vCPUs (AMD EPYC), summing to 9.9 min.", "r²SCAN single point, 14 runs (20 atoms, spin-polarised): from 14 s (162 k-points, light settings) to 69 s (200 k-points, light settings) on 16 vCPUs (AMD EPYC), summing to 8.6 min.", "r²SCAN single point with band energies (10 atoms, 576 k-points, bands at 162 k-points, spin-polarised): 19 s on 16 vCPUs (AMD EPYC).", "Together these used 5.6 vCPU-hours."]}}